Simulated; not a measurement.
{"formula": "AgZnInF6", "space_group": "P-31c", "property": "elastic stiffness", "method": {"name": "r²SCAN, from the stresses under strains of about 1% with the atoms relaxed, at 0 K", "program": "dft", "known_error": "In our tests of r²SCAN on semiconductors and insulators without moments, the bulk modulus was typically 6% from the measured one (167 crystals), and the shear modulus 4%, mostly too high (57)."}, "notes": ["The constants are the independent ones, in Voigt's notation, with x along a and y in the plane of a and b.", "The first three moduli are a polycrystal's, as Hill's means of Reuss's and Voigt's bounds, and they give the sound speeds and the Debye temperature. The hydrostatic bulk modulus is a single crystal's, in the limit of zero pressure. The minimum conductivity is Cahill's estimate of what vibrations alone would carry in the same solid fully disordered, at high temperature, and isn't the crystal's.", "An elastically stable crystal can still have unstable vibrations.", "The remaining notes are on the crystal's structure and ground state.", "r²SCAN puts Cu's and Ag's filled d levels too high, so such a compound's gap is typically 1 to 2 eV too narrow, and can close."], "caution": "Some of these results are doubtful; see the notes after them.", "structure": {"cell": {"a": 5.514, "c": 9.975}, "sites": [["Ag", "2b", 0, 0, 0], ["Zn", "2c", "1/3", "2/3", 0.25], ["In", "2d", "2/3", "1/3", 0.25], ["F", "12i", 0.0069, 0.3722, 0.1404]], "relaxed_in": "r²SCAN", "starting_structure": "a calculated one from the Alexandria database"}, "values": {"bulk_modulus_GPa": 51.0, "shear_modulus_GPa": 14.7, "young_modulus_GPa": 40.1, "poisson_ratio": 0.37, "elastically_stable": true, "elastic_constants_GPa": {"C11": 106, "C12": 69.9, "C13": 38.7, "C33": 41.1, "C44": 13.4, "C15": 5.4}, "density_g_per_cm3": 5.08, "hydrostatic_bulk_modulus_GPa": 41.0, "bulk_modulus_bounds_GPa": [41.0, 60.9], "shear_modulus_bounds_GPa": [13.2, 16.1], "universal_anisotropy_index": 1.6, "bulk_over_shear_modulus": 3.48, "young_moduli_along_x_y_z_GPa": [49.0, 49.0, 24.1], "linear_compressibilities_along_x_y_z_per_TPa": [0.56, 0.56, 23.3], "longitudinal_sound_speed_km_per_s": 3.72, "transverse_sound_speed_km_per_s": 1.7, "mean_sound_speed_km_per_s": 1.91, "debye_temperature_K": 233, "minimum_lattice_thermal_conductivity_W_per_m_K": 0.66}, "ground_state": {"method": "r²SCAN", "program": "dft", "energy_above_hull_meV_per_atom": 37, "magnetic_order": "none"}, "notes_on_the_results": {"notes": ["The crystal is so anisotropic that its polycrystal's bulk modulus, and what follows from that, is only a rough guide."]}, "run_times": {"this_property": ["r²SCAN relaxation in a fixed cell for the elastic constants, 5 runs (18 atoms, 75 k-points): from 7 s (1 step) to 28 s (4 steps) on 16 vCPUs (AMD EPYC), summing to 87 s."]}}